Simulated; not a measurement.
{"formula": "ReC2O2I2", "space_group": "R-3", "property": "altermagnetism and spin splitting", "method": {"name": "r²SCAN+rVV10", "program": "dft", "known_error": "Its classing of a given order agreed with a second analysis for all 137 antiferromagnets in our tests, so it is as sure as the calculated order and structure."}, "notes": ["These values belong to the calculated collinear order, which may well not be the real one, and another order would have others.", "The values leave out spin–orbit coupling.", "The remaining notes are on the crystal's structure and ground state.", "Without a U, the gap in r²SCAN+rVV10 of a compound with moments on an open d shell can be several times too narrow.", "With spin–orbit coupling a gap in r²SCAN+rVV10 is usually too narrow, so it needn't be nearer the real one than the gap without.", "The magnetic orders were compared without spin–orbit coupling, which is strong on Re, and can change which is lowest.", "r²SCAN+rVV10 can choose the wrong magnetic order, or give one to a crystal that really has none."], "caution": "The crystal's structure or ground state is in some doubt; see the notes after the results.", "structure": {"cell": {"a": 6.9, "c": 36.274}, "sites": [["Re", "3a", 0, 0, 0], ["Re", "6c", 0, 0, 0.0946], ["C", "18f", 0.0132, 0.2379, 0.8769], ["O", "18f", 0.0248, 0.3882, 0.8612], ["I", "18f", 0.0035, 0.3195, 0.0448]], "relaxed_in": "r²SCAN+rVV10", "starting_structure": "a measured one from the Crystallography Open Database"}, "values": {"is_altermagnet": false, "largest_spin_moment_within_a_sphere_μB": 1.97}, "ground_state": {"method": "r²SCAN+rVV10", "program": "dft", "energy_above_hull_meV_per_atom": 185, "magnetic_order": "antiferromagnetic"}, "notes_on_the_results": {"notes": ["In the calculated order, spins are opposed in 2/3 of the Re1–Re1 pairs at 6.90 Å. An element's sites are numbered as they come in the structure. The real crystal's pattern can be another.", "It isn't an altermagnet, since a translation takes one spin's atoms to the other's, which makes the two spins' bands the same at every k-point. None of the orders that were searched is one.", "The remaining notes are on the crystal's structure and ground state.", "A non-collinear magnetic order, of which none was calculated, is likely to be lower.", "The ground state's band edges weren't searched for again with spin–orbit coupling, so its gap with that may be too wide."]}}